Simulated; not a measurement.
{"formula": "Zr6PtSe2", "space_group": "P-62m", "property": "a calculation that gave no result", "of": {"calculation": "a search for hops corrected by DFT", "settings": {"ion": "Se", "by": "interstitial", "directions": 1}}, "method": {"name": "a search for hops corrected by DFT, for the crystal as relaxed in r²SCAN", "program": "UPET 0.3.1, and the DFT code"}, "structure": {"cell": {"a": 7.525, "c": 3.703}, "sites": [["Zr", "3f", 0.4158, 0, 0], ["Zr", "3g", 0.743, 0, 0.5], ["Pt", "1a", 0, 0, 0], ["Se", "2d", "1/3", "2/3", 0.5]], "relaxed_in": "r²SCAN", "starting_structure": "a calculated one from the Alexandria database"}, "ground_state": {"method": "r²SCAN", "program": "dft", "energy_above_hull_meV_per_atom": 50, "magnetic_order": "none"}, "notes_on_the_results": {"notes": ["No barrier is given for interstitial Se, since DFT didn't settle the saddle in 10 steps from the learned potential's structure. The search ran in the learned potential PET-MAD, in a supercell of 54 atoms that repeats every 10.6 Å, with the crystal's lattice held. The interstitial is neutral, since the crystal is a metal. As the potential relaxes it in this supercell, without DFT, the interstitial can rest in several forms. Form A is at (0.29, 0.51, 0.00), with 5 Zr at 2.49 to 2.75 Å, 1 Pt at 3.31 Å and 2 Se at 2.79 Å. Form B, which is 0.35 eV higher, is at (0.00, 0.37, 0.50), with 5 Zr at 2.45 to 2.65 Å, 2 Pt at 3.33 to 3.37 Å and 2 Se at 2.83 Å. Form C, which is 0.50 eV higher, is a pair of Se atoms 3.09 Å apart that share one Se site. Energies are counted from the interstitial's lowest form, and the potential's values, in the same supercell, are in brackets. Those values, all of the potential's other figures below and the lengths of the hops come from structures that the potential relaxed and DFT didn't. The interstitial's hop calculated in r²SCAN is one from form A to form A, in which 2 atoms move together, by 2.12 and 2.12 Å, with its saddle at 1.04 eV (0.39). DFT's steps broke off before they had settled the saddle at 1.04 eV, so that energy is only the last step's, and is no result. The potential's own energies, on structures that it relaxed and DFT didn't, give 0.39 eV in this supercell. Taken as they stand, DFT's give a path along c at 1.04 eV. That figure comes from a run that broke down, so it is no result. In the supercell the potential has 0.39 eV for the saddle that limits its own easiest path, and on the same structures, with no atom moved, a second potential, PET-OMat, has 0.29 eV."]}, "run_times": {"this_calculation": ["The learned potential PET-MAD, relaxations and nudged elastic bands for an interstitial's hops, then single points of the smaller cell in PET-OMat (55 atoms, at least 12 paths, minima and saddles relaxed again with 217 atoms): 26 min on 16 vCPUs (AMD EPYC).", "The learned potential PET-MAD, finite-difference Hessian to precondition DFT's steps, 2 runs (55 atoms): 49 to 51 s each on 4 vCPUs (AMD EPYC).", "r²SCAN single point, 13 runs (55 atoms, 50 k-points): 76 s to 4.8 min each on 16 vCPUs, summing to 36 min.", "Together these used 17 vCPU-hours."]}}